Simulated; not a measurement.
{"property": "XPS core-level shifts at a defect", "host": "hafnon, HfSiO₄", "formula": "HfSiO4", "space_group": "I4_1/amd", "defect": "Al on a site of Si next to Si on a site of Hf", "symbol": "Al_Si–Si_Hf(-1)", "charge": -1, "series": ["Core-level shifts of Al in hafnon, HfSiO₄", "Core-level shifts of the host's atoms around a guest on a site of Si next to Si on a site of Hf in hafnon, HfSiO₄"], "method": "Every value is calculated by DFT, and not measured, in the plane-wave PAW program VASP 6.6.1. The cell has 180 sites, on a lattice from r²SCAN in our DFT code, with one mean-value k-point, a cutoff of 410 eV and the PAW files Al_GW, Hf_sv_GW, O and Si_GW. The start is the lowest state of this charge in an earlier search of many sites, shapes and spins, in r²SCAN and HSE06. Its relaxation is in the meta-GGA r²SCAN, as a closed shell. That state's bonds, charges and core levels are used to choose at most three atoms, within 5.5 Å of the defect. On that structure, r²SCAN, the screened hybrid HSE06 and the GGA PBEsol give each one's binding energy as the difference of two total energies (ΔSCF), without and with a whole core hole. Its electron leaves the cell, the valence electrons relax, and the atoms and the other core electrons are held. The hole has no spin, and there is no spin–orbit coupling. Such an energy holds a constant of the PAW file, so only its shift is given, from a reference in the same supercell. Our own code aligns each cell with the perfect one by its far atoms' core levels, and takes out the potential of a charged defect's images, as Kumagai and Oba's point charges (Phys. Rev. B 89, 195205) in the crystal's calculated static permittivity. Bader charges are from critic2, with the smooth valence density summed in the whole density's basins, so they can differ from all-electron ones. The warm-ups start from neutral atoms' density, which in a charged cell draws a harmless warning from VASP's mixer (BRMIX).", "definitions": "A positive shift is to a higher binding energy. It's that between two peaks of one sample, with one Fermi level, in the limit of few defects. A defect that moves the Fermi level also moves all the peaks together, which isn't counted. A charged defect's own potential is counted, with no screening by free carriers or by a nearby defect of the other sign. The initial-state part is from the Kohn–Sham core level in the ground state, and the screening part is the rest, which is negative where the electrons screen the hole better than at the reference. The final state is the one that an SCF with a closed shell reached, and there are no satellites, widths or intensities. Few atoms lie beside a dilute defect, so a shift doesn't show that its peak could be seen. A small v is a vacancy.", "lab_check": "This method missed its lab check, whose mark was a mean miss of 25%. On 36 shifts of a host's atom with one or two known bonds changed, r²SCAN's mean miss was 0.63 eV, or 56% of the measured shifts' mean size (59% in HSE06 and 52% in PBEsol). Of the 34 that were measured at 0.3 eV or more, it gave 33 the right sign and 1 almost no shift, but it gave the smaller shift of Si–H in silicon the wrong sign. All are lines of O, C, Si, Ge or As, so no metal's line was checked, and none was measured at a lone defect in a bulk crystal. They are of the same bond at a surface, at an interface or in a film, where its strain, screening and charge differ. Our shift was too large in 13 of the 14 where our defect was charged (mostly O–H), and too small in 15 of the 22 where it was neutral. On 6 shifts between two forms of a guest, mostly in heavily doped or implanted samples, r²SCAN's mean miss was 2.55 eV (89%), with every sign right. Most of that miss is from two shifts in SiO₂ between forms of opposite charge, which it made about 2.5 times too large.", "known_error": "In our tests in r²SCAN, a cell about twice as large moved 35 shifts at 16 charged defects by a mean 0.02 eV (1.5% of their mean size) and at most 0.08, and 12 shifts at 6 neutral ones by a mean 0.04 eV (6%) and at most 0.15, at a deep defect in silicon. A cutoff of 600 eV with harder PAW files for the light elements moved 20 shifts by a mean 0.01 eV (0.7%). Like atoms' core levels in the perfect cells differ by up to 0.04 eV, and mostly by under 0.01, so a shift of under 0.1 eV means little. Searching 61 defects again, with three times the random moves, found a lower state at 7 of their 183 stable charges (4%).", "notes": ["In our tests on a few gas molecules, the frozen core of this PAW file for Al put two Al 2p shifts a mean 0.15 eV (12%) off all-electron ΔSCF's in PySCF.", "In our tests on a few gas molecules, the frozen core of this PAW file for Si made Si 2p shifts about 10% larger than all-electron ΔSCF's in PySCF with bonds to F or Cl, and about 20% with bonds to O."], "lines": [{"line": "Al 2p", "atom": "Al1", "which": "the defect's own Al", "neighbours_in_r²SCAN": "4 O at 1.74 to 1.78 Å", "Bader_charge_in_r²SCAN_e": 2.47, "against": "the line of Al_Si(-1) in the same crystal", "shift_eV": {"r²SCAN": 0.69, "HSE06": 0.7, "PBEsol": 0.65}, "agreement_between_methods": "The three methods agree on the sign. They span 0.05 eV, or 7% of their mean size.", "parts_in_r²SCAN_eV": {"initial_state": 0.64, "screening": 0.05}, "alignment_and_images_included_in_r²SCAN_eV": -0.04, "reference_sites_in_r²SCAN": [{"neighbours": "4 O at 1.72 Å", "Bader_charge_e": 2.46}], "shift_in_r²SCAN_in_a_cell_of_360_sites_eV": 0.68}, {"line": "Si 2p", "atom": "Si2", "which": "part of the defect itself, on no site of Si's own or sharing one", "neighbours_in_r²SCAN": "5 O at 1.70 to 1.91 Å and 1 Si at 2.55 Å", "Bader_charge_in_r²SCAN_e": 3.19, "against": "the line of Si in the perfect crystal", "shift_eV": {"r²SCAN": 1.78, "HSE06": 1.87, "PBEsol": 1.64}, "agreement_between_methods": "The three methods agree on the sign. They span 0.23 eV, or 13% of their mean size.", "parts_in_r²SCAN_eV": {"initial_state": 2.07, "screening": -0.29}, "alignment_and_images_included_in_r²SCAN_eV": -0.32, "reference_sites_in_r²SCAN": [{"neighbours": "4 O at 1.62 Å", "Bader_charge_e": 3.19}], "shift_in_r²SCAN_in_a_cell_of_360_sites_eV": 1.81}, {"line": "O 1s", "atom": "O4", "which": "the O whose bonds the defect changes most, or one of several such, which is on or near a site of its own, 1.7 Å from the nearest part of the defect", "neighbours_in_r²SCAN": "1 Al at 1.74 Å and 2 Hf at 2.03 to 2.20 Å", "Bader_charge_in_r²SCAN_e": -1.42, "against": "the line of O in the perfect crystal", "shift_eV": {"r²SCAN": -1.25, "HSE06": -1.27, "PBEsol": -1.19}, "agreement_between_methods": "The three methods agree on the sign. They span 0.08 eV, or 6% of their mean size.", "parts_in_r²SCAN_eV": {"initial_state": -1.08, "screening": -0.17}, "alignment_and_images_included_in_r²SCAN_eV": -0.32, "reference_sites_in_r²SCAN": [{"neighbours": "1 Si at 1.62 Å and 2 Hf at 2.12 to 2.26 Å", "Bader_charge_e": -1.48}], "shift_in_r²SCAN_in_a_cell_of_360_sites_eV": -1.26}], "structure_in_r²SCAN": {"shape": "One Al lies on a 4-fold site of Si, with 4 O at 1.74 to 1.78 Å. One Si lies 0.68 Å from an 8-fold site of Hf, with 5 O at 1.70 to 1.91 Å and 1 Si at 2.55 Å. Those two atoms are 3.45 Å apart.", "largest_force_eV_per_Å": 0.03, "triplet_above_the_closed_shell_at_this_structure_and_k_point_eV": 5.49, "nearest_and_most_shifted_atoms": {"columns": "atom, x, y and z (Å from the defect's middle), Bader charge (e), and initial-state shift (eV; Al 2p, Hf 4f, O 1s and Si 2p) from its own site in the perfect crystal, or for one of the defect's own atoms from its reference", "rows": ["Al1 -1.382 -0.002 1.029 +2.47 +0.64", "Si2 1.382 0.002 -1.028 +3.19 +2.07", "O3 -0.100 0.001 -0.199 -1.56 -0.34", "O4 -1.500 -1.249 2.230 -1.42 -1.08", "O5 -1.504 1.246 2.233 -1.42 -1.04", "O6 0.458 0.000 -2.509 -1.59 +0.58", "O7 -2.721 -0.005 -0.104 -1.42 -0.84", "O8 1.637 -1.762 -0.917 -1.59 +0.26", "O9 1.639 1.766 -0.919 -1.59 +0.27", "O10 2.792 0.001 -2.322 -1.55 +0.33", "Si11 1.724 -0.001 -3.552 +3.18 +0.16", "O12 3.750 -0.001 -0.058 -1.47 -0.98", "Hf13 -1.658 -0.005 -1.941 +2.71 -0.30", "Hf14 -1.562 0.004 4.035 +2.73 -0.50", "O15 1.689 1.308 1.687 -1.47 -1.16", "O16 1.695 -1.307 1.687 -1.47 -1.17", "Si17 1.712 0.001 2.593 +3.19 -0.88"]}, "references": {"Al_Si(-1)": "One Al lies on a 4-fold site of Si, with 4 O at 1.72 Å."}, "primitive_cell_Å": ["3.2906 3.2906 2.9854", "-3.2906 -3.2906 2.9854", "3.2906 -3.2906 -2.9854"], "supercell_matrix": [[3, 1, 1], [-1, 0, 2], [-2, -3, -2]], "nearest_image_Å": 13.7}, "run_times": ["r²SCAN relaxation in VASP, with core levels and a triplet's single point, 2 runs (180 atoms): 1,687 to 1,820 s each on 16 vCPUs (AMD EPYC, Intel Xeon).", "r²SCAN relaxation of the perfect cell in VASP, with core levels (180 atoms): 632 s on 16 vCPUs (AMD EPYC).", "r²SCAN single point in VASP, and its Bader charges in critic2, 3 runs (180 atoms): 389 to 509 s each on 16 vCPUs (AMD EPYC, Intel Xeon).", "r²SCAN single points without a core hole and with each, in VASP, from a semilocal warm-up, 4 runs (180 atoms): 957 to 1,266 s each on 16 vCPUs (AMD EPYC).", "HSE06 single point without a core hole, in VASP, from a semilocal warm-up, 3 runs (180 atoms): 1,890 to 2,858 s each on 16 vCPUs (AMD EPYC, Intel Xeon).", "HSE06 single point with a core hole, in VASP, from a semilocal warm-up, 6 runs (180 atoms): 1,685 to 3,547 s each on 16 vCPUs (AMD EPYC, Intel Xeon).", "PBEsol single points without a core hole and with each, in VASP, from a semilocal warm-up, 4 runs (180 atoms): 499 to 1,514 s each on 16 vCPUs (AMD EPYC).", "PBEsol single point without a core hole, in VASP, from a semilocal warm-up (180 atoms): 259 s on 16 vCPUs (AMD EPYC).", "r²SCAN relaxation in VASP, with core levels and a triplet's single point, 2 runs (360 atoms): 5,286 to 7,336 s each on 32 vCPUs (AMD EPYC).", "r²SCAN relaxation of the perfect cell in VASP, with core levels (360 atoms): 2,215 s on 32 vCPUs (AMD EPYC).", "r²SCAN single points without a core hole and with each, in VASP, from a semilocal warm-up, 4 runs (360 atoms): 1,626 to 2,852 s each on 32 vCPUs (AMD EPYC, Intel Xeon)."]}